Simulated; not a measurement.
{"formula": "VTeSe", "space_group": "P-1", "property": "band gap", "method": {"name": "HSE06, without phonons or spin–orbit coupling", "program": "dft", "known_error": "In our tests HSE06 left no gap in two magnets that are measured to have one of about 1 eV or more."}, "notes": ["The calculation keeps the crystal's symmetry, so it could miss a gap that needs orbitals or charges to order, or atoms to pair.", "The remaining notes are on the crystal's structure and ground state.", "Without a U, r²SCAN+rVV10 can turn an insulating sulfide or selenide with moments into a metal, as r²SCAN did GaV₄S₈ in our tests, though most such metals had no gap in HSE06 either.", "r²SCAN+rVV10 can give a metal moments that are too large, or that the real one lacks, and can choose the wrong order."], "caution": "The crystal's structure or ground state is in some doubt; see the notes after the results.", "structure": {"cell": {"a": 6.112, "b": 6.585, "c": 7.014, "alpha": 91.39, "beta": 90.22, "gamma": 92.1}, "sites": [["V", "2i", 0.2352, 0.0012, 0.3825], ["V", "2i", 0.2356, 0.9892, 0.8556], ["Te", "2i", 0.0918, 0.2801, 0.6337], ["Te", "2i", 0.4078, 0.743, 0.118], ["Se", "2i", 0.0976, 0.2246, 0.1314], ["Se", "2i", 0.4114, 0.7751, 0.6203]], "relaxed_in": "r²SCAN+rVV10", "starting_structure": "a calculated one from the Alexandria database"}, "values": {"band_gap_eV": 0.0}, "ground_state": {"method": "r²SCAN+rVV10", "program": "dft", "energy_above_hull_meV_per_atom": 116, "band_gap_eV": 0.0, "band_gap_with_spin_orbit_eV": 0.0, "magnetic_order": "antiferromagnetic", "kind_of_order_is_decided_in_this_method": false}, "notes_on_the_results": {"notes": ["The bands touch, cross or nearly do, so any gap is under 0.05 eV.", "The band edges aren't followed once the gap has closed, so how far the bands overlap or have crossed is unknown.", "The remaining notes are on the crystal's structure and ground state.", "The crystal's relaxation began in space group P2_1/c with 12 atoms in the primitive cell, and didn't keep that symmetry.", "Another structure of this formula, one from Alexandria in space group C2/m, lies 39 meV per atom below the crystal.", "The magnetic order is undecided, since the lowest states are too close to rank with confidence.", "Against the structure on which the magnetic orders were first compared, the lowest one's relaxation strains the crystal by up to 2.0% and shifts atoms by up to 0.18 Å."]}, "run_times": {"this_property": ["HSE06 single point with band energies, 4 runs (24 atoms, 24 k-points, spin-polarised): from 4.8 min (bands at 11 k-points) to 7.6 min (bands at 15 k-points) on 32 vCPUs (Intel Xeon), summing to 22 min.", "PBEsol+U single point, 6 runs (24 atoms, 6 k-points, spin-polarised): 18 to 38 s each on 4 vCPUs (Intel Xeon), summing to 3.3 min.", "PBEsol+U search for the lowest filling of the orbitals (24 atoms, 6 k-points, spin-polarised, light settings): 17 min on 4 vCPUs (Intel Xeon).", "Together these used 13 vCPU-hours."]}}